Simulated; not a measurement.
{"formula": "InAlAs2", "space_group": "I-42d", "property": "point defect", "of": {"defect": "Ho on In's site"}, "method": {"name": "r²SCAN+rVV10 supercell at one k-point, searched from several starting structures in PBEsol, corrected for its size, and set against HSE06's band edges, with the 4f electrons of Ho held in the core, as many as Ho³⁺ has", "program": "VASP 6.6.1, with our DFT code for the band edges and the permittivity, and pydefect 0.10.1 for the correction", "known_error": "This sort of defect wasn't checked systematically, but donors' levels deeper than 0.1 eV were 0.4 eV from measured ones on average, and anion vacancies' 0.6 eV; any level at which the 4f shell of Ho gains or loses an electron is missing, and so is any charge that needs one; formation energies were 0.5 eV off for Schottky and Frenkel pairs, nearly all in halides, and a like calculation of neutral oxygen vacancies was 0.8 eV off."}, "notes": ["Charges from +2 to −4 were calculated, in a supercell of 48 atoms whose images lie 11.0 Å apart. There, at one mean-value k-point, away from Γ, VASP relaxed 25 defect structures with PBEsol, and then, with r²SCAN+rVV10, the best at each charge that the defect held. A relaxation stops, often at its first step in the second functional, once it is predicted to gain under 4 meV more in the first or 8 meV in the second, and that gain is counted. One that runs out of steps may have up to 50 meV left. The size correction (after Kumagai and Oba) uses a static permittivity of 12.2 to 12.3 by axis.", "The 4f electrons of Ho are held in the core, so any band edge, level or trapping that they would bring is left out.", "The remaining notes are on the crystal's structure and ground state.", "The gap in r²SCAN+rVV10 is typically 20 to 30% too narrow, by our tests."], "caution": "Some of these results are doubtful; see the notes after them.", "structure": {"cell": {"a": 5.871, "c": 11.689}, "sites": [["In", "4a", 0, 0, 0], ["Al", "4b", 0, 0, 0.5], ["As", "8d", 0.2761, 0.25, 0.125]], "relaxed_in": "r²SCAN+rVV10", "starting_structure": "a calculated one from the Alexandria database"}, "values": {"host_band_gap_eV": 1.64, "stable_charges": [0], "transition_levels": [], "formation_energy_with_fermi_level_at_valence_band_top_eV": {"0": 1.72, "-1": 4.11}, "formation_energy_with_fermi_level_in_mid_gap_eV": 1.72, "growth_for_these_energies": {"favours_the_defect": "most", "chemical_potentials_from_elements_at_0_K_eV": {"Ho": -2.94, "In": 0.0}, "in_equilibrium_with": ["solid AlAs from the Materials Project", "solid HoAs from the Materials Project"]}}, "ground_state": {"method": "r²SCAN+rVV10", "program": "our DFT code", "energy_above_hull_meV_per_atom": 0, "magnetic_order": "none"}, "notes_on_the_results": {"notes": ["Aligned by the mean electrostatic potential, HSE06's valence-band top lies 0.19 eV below r²SCAN+rVV10's, and its conduction-band bottom 0.11 eV above r²SCAN+rVV10's, whose gap is 1.34 eV with the supercell's settings. Unless it is said below, a deep level stays put while those edges move, so its depth changes by that edge's shift.", "The defect is neutral at every Fermi level, with no level in the gap.", "At a charge of 0, it has 4 As at 2.74 Å, where In had 4 As at 2.63 Å.", "With the Fermi level at the valence-band top, the formation energy is 6.26 eV at a charge of −2, 9.09 eV at −3 and 11.54 eV at −4. By these runs those charges are never stable, and in a larger cell the defect may not keep them.", "At a charge of −1, where it isn't stable, the last carriers may be the band's own, which only so small a cell holds near the defect. An electron that might trap itself beside it wasn't sought. Only the nearest neighbours are listed, so longer bonds may be left out.", "The remaining notes are on the crystal's structure and ground state.", "An estimate puts this formula's other structure higher. It rests on a stored DFT result in our DFT code's r²SCAN, shifted by a fit to the scale of our DFT code's r²SCAN+rVV10. Only the shift depends on a structure that a learned potential relaxed."]}, "run_times": {"this_property": ["Our DFT code, r²SCAN single point, 2 runs (8 atoms): 7 s (75 k-points) and 9 s (200 k-points) on 4 vCPUs (AMD EPYC).", "Our DFT code, r²SCAN single point with band energies, 3 runs (8 atoms): from 5 s (5×5×5 k-mesh, bands at 4 k-points) to 12 s (75 k-points, bands at 49 k-points) on 4 vCPUs (AMD EPYC), summing to 26 s.", "Our DFT code, HSE06 single point with band energies (8 atoms, 75 k-points, bands at 3 k-points): 39 s on 16 vCPUs (AMD EPYC).", "Our DFT code, r²SCAN DFPT Γ-point phonons, permittivity and Born charges with their ground state (8 atoms, 147 k-points, 8×8×8 k-mesh for the density and further k-points of its own for the field's response): 49 s on 16 vCPUs (AMD EPYC).", "pydefect, finite-size charge corrections, 27 runs: 1 to 3 s each on 4 vCPUs, summing to 56 s.", "Its runs, timed or not, include those on the perfect crystal, and any on an element, but not those behind its hull of competing phases."]}}